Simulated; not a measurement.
{"formula": "C10H16O10Zn", "space_group": "P-1", "property": "Seebeck coefficient against doping and temperature", "of": {"carriers": "electrons"}, "method": {"name": "Boltzmann equation at a constant relaxation time, on HSE06's bands with spin–orbit coupling, as our own script fitted them to its levels and r²SCAN's", "program": "The DFT code and BoltzTraP2 26.3.1", "known_error": "In our only tests with gaps over 1 eV in r²SCAN, on three oxides and TiCoSb, whose gaps reach 2.2 eV, it fell short of all 14 measured coefficients, typically by a third. Our checks add no k-points between the lines that a note describes, so a value can occasionally be off by several times what they show, above all where many bands cross near an edge, as in a supercell."}, "notes": ["Each mass is that of one parabolic band with as many electrons and the same conductivity or Seebeck coefficient.", "While one sign of carrier conducts, the coefficient depends on how the relaxation time changes with energy, and not on its length. The second set of values has scattering in proportion to the density of states, which in doped crystals missed measurements by more, nearly always falling short, and sometimes had the wrong sign.", "The highest power factor is sought among the dopings of 10¹⁷ to 10²¹ per cm³ that give the coefficient the carriers' own sign, and leave the Fermi level within 0.5 eV of the gap.", "Doping only moves the Fermi level in the static crystal's bands, which is crude at 10²¹ per cm³. Phonon drag and polarons are left out, and whether the crystal can be so doped or so heated isn't calculated.", "The remaining notes are on the crystal's structure and ground state.", "The gap in r²SCAN+rVV10 is typically 20 to 30% too narrow, by our tests."], "caution": "Some of these results are doubtful; see the notes after them.", "structure": {"cell": {"a": 4.831, "b": 5.537, "c": 11.753, "alpha": 93.95, "beta": 94.43, "gamma": 94.96}, "sites": [["Zn", "1a", 0, 0, 0], ["H", "2i", 0.0392, 0.7013, 0.6462], ["H", "2i", 0.1596, 0.6877, 0.8426], ["H", "2i", 0.2181, 0.362, 0.9251], ["H", "2i", 0.278, 0.727, 0.3897], ["H", "2i", 0.3322, 0.3678, 0.5101], ["H", "2i", 0.3812, 0.9192, 0.8428], ["H", "2i", 0.4484, 0.2875, 0.0196], ["H", "2i", 0.4934, 0.5658, 0.3001], ["C", "2i", 0.0217, 0.8325, 0.5821], ["C", "2i", 0.1891, 0.2057, 0.5063], ["C", "2i", 0.1831, 0.7494, 0.2105], ["C", "2i", 0.2121, 0.038, 0.5891], ["C", "2i", 0.391, 0.7343, 0.3127], ["O", "2i", 0.0366, 0.3913, 0.7951], ["O", "2i", 0.2634, 0.8229, 0.8903], ["O", "2i", 0.2469, 0.9006, 0.1393], ["O", "2i", 0.2531, 0.3177, 1.0047], ["O", "2i", 0.411, 0.0599, 0.6789]], "relaxed_in": "r²SCAN+rVV10", "starting_structure": "a measured one from the Crystallography Open Database"}, "values": {"net_doping_per_cm3": [1e+18, 1e+19, 1e+20, 1e+21], "seebeck_coefficient_microvolt_per_K": {"300 K": [-614, -416, -224, -72], "600 K": [-692, -494, -297, -107], "900 K": [-723, -524, -326, -125]}, "seebeck_coefficient_with_scattering_by_density_of_states_microvolt_per_K": {"300 K": [-577, -378, -181, -74], "600 K": [-668, -470, -275, -116], "900 K": [-716, -518, -321, -134]}, "seebeck_coefficient_by_axis_microvolt_per_K": {"best conducting": {"300 K": [-624, -426, -234, -81], "600 K": [-704, -506, -309, -115], "900 K": [-732, -533, -334, -131]}, "second": {"300 K": [-586, -388, -191, -5], "600 K": [-639, -440, -241, -37], "900 K": [-666, -468, -269, -64]}, "third": {"300 K": [null, null, null, null], "600 K": [null, null, null, null], "900 K": [null, null, null, null]}}, "conductivity_over_relaxation_time_1e18_per_ohm_m_s": {"300 K": [0.013, 0.13, 1.3, 10], "600 K": [0.011, 0.11, 1.1, 9.2], "900 K": [0.0095, 0.095, 0.94, 8.4]}, "conductivity_over_relaxation_time_by_axis_1e18_per_ohm_m_s": {"best conducting": {"300 K": [0.029, 0.29, 2.9, 26], "600 K": [0.027, 0.27, 2.6, 25], "900 K": [0.025, 0.25, 2.5, 23]}, "second": {"300 K": [0.0096, 0.096, 0.9, 3.9], "600 K": [0.0058, 0.057, 0.54, 2.9], "900 K": [0.0039, 0.039, 0.37, 2.3]}, "third": {"300 K": [null, null, null, null], "600 K": [null, null, null, null], "900 K": [null, null, null, null]}}, "fermi_level_above_the_conduction_band_bottom_eV": {"300 K": [-0.13, -0.07, 0.0, 0.11], "600 K": [-0.31, -0.19, -0.06, 0.1], "900 K": [-0.5, -0.32, -0.14, 0.08]}, "conductivity_mass_in_electron_masses": {"300 K": [2.2, 2.2, 2.2, 2.8], "600 K": [2.6, 2.6, 2.7, 3.1], "900 K": [3.0, 3.0, 3.0, 3.4]}, "seebeck_mass_in_electron_masses": {"300 K": [2.6, 2.6, 2.5, 2.5], "600 K": [2.3, 2.3, 2.3, 2.0], "900 K": [2.0, 2.0, 1.9, 1.6]}, "highest_power_factor_over_relaxation_time_1e10_W_per_m_K2_s": {"300 K": 7.3, "600 K": 13, "900 K": 16}, "doping_at_that_power_factor_per_cm3": {"300 K": 3e+20, "600 K": 4e+20, "900 K": 5e+20}, "seebeck_coefficient_at_that_power_factor_microvolt_per_K": {"300 K": -138, "600 K": -176, "900 K": -186}, "gap_of_these_bands_eV": 4.18}, "ground_state": {"method": "r²SCAN+rVV10", "program": "dft", "energy_above_hull_meV_per_atom": 148, "magnetic_order": "none"}, "notes_on_the_results": {"notes": ["The bands are r²SCAN's, corrected by a fit to HSE06's own levels at 37 k-points. Near the edges the fit misses a point that is left out of it by about 1 meV, on average.", "The bands have a gap of 4.18 eV, against a gap of 3.38 eV in r²SCAN with spin–orbit coupling.", "Within 0.3 eV of their bottom, the conduction bands have minima at the zone-boundary point k = (0, 0, 0.5) (one valley) and at the zone-boundary point k = (0.5, 0, −0.5) (one valley, 0.07 eV higher). Here k is in the reciprocal axes of the conventional cell. Valleys with a barrier of under 15 meV between them count as one. Where two bands cross, the interpolation can make the crossing look like a valley.", "The sums count the calculated bands' states within 1.2 eV of the band edges, with BoltzTraP2's limit on the Fermi function's argument (fd._FD_XMAX) set to 60. For the second set, our script finds the mean squared velocity at each energy in bins of 0.005 meV, on up to eight randomly shifted k-meshes.", "BoltzTraP2 interpolated the bands from 604 k-points that symmetry leaves distinct, and misses further points near the edges by about 1 meV. The crystal's lattice planes lie up to 11.7 Å apart, so each k-point near a band edge was put on a line of 12 across the zone, at right angles to those planes. As a check, the sums were repeated with lines of half as many, and with a Fourier series that is smoother from one line to the next, each time with other random shifts. That changes the given tables of Seebeck coefficients and conductivities by 1% or less, with a coefficient's size taken as at least 86 μV/K and at most 500. The values along an axis are null wherever it conducts under 2% as well as the best, since the fit's errors of a few meV can exceed the bands' own dispersion along it.", "The values without an axis are for grains of all orientations side by side. In so low a symmetry the axes are the conductivity's principal ones, which are found anew at each doping and temperature. It can conduct under 5% as well along the third as it does at best, so the coefficient there is of little use.", "The remaining notes are on the crystal's structure and ground state.", "Its volume ends 7% smaller than in the measured structure from which it began. The calculation leaves out thermal and zero-point expansion."]}, "run_times": {"this_property": ["r²SCAN single point, 2 runs (37 atoms): 7 s (32 k-points) and 13 s (144 k-points) on 16 vCPUs (AMD EPYC).", "r²SCAN single point with band energies, 2 runs (37 atoms, 32 k-points): 9 s (bands at 45 k-points) and 15 s (bands at 132 k-points) on 16 vCPUs (AMD EPYC).", "r²SCAN+SOC single point with band energies, 5 runs (37 atoms, 32 k-points): from 27 s (bands at 4 k-points) to 2.2 min (bands at 103 k-points) on 16 vCPUs, summing to 5.1 min.", "Gaussian-process model of a hybrid's correction to the bands, 3 runs: 1 to 2 s each on 4 vCPUs (Intel Xeon), summing to 4 s.", "HSE06+SOC single point with band energies, 2 runs (37 atoms, 12 k-points, light settings): 4.0 min (bands at 12 k-points) and 4.5 min (bands at 18 k-points) on 16 vCPUs (Intel Xeon).", "r²SCAN+SOC single point with band energies, 4 runs (37 atoms, 32 k-points): from 52 s to 73 s (both of those: bands at 90 k-points) on 16 vCPUs (Intel Xeon), summing to 3.9 min.", "BoltzTraP2, band interpolation and Boltzmann transport, 3 runs (37 atoms, 3 bands): from 7 s (304 irreducible k-points) to 12 s (604 irreducible k-points) on 4 vCPUs (AMD EPYC), summing to 27 s.", "BoltzTraP2, band interpolation and search for valleys (37 atoms, 3 bands, 249 irreducible k-points): 4 s on 4 vCPUs (AMD EPYC).", "Together these used 4.9 vCPU-hours."]}}